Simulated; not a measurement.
{"formula": "BaMg2Au3", "space_group": "Cmcm", "property": "optical response and colour of a metal", "method": {"name": "r²SCAN", "program": "dft", "known_error": "In our tests on 21 metals, its reflectance near 633 nm missed the measured one by 4 percentage points in the median, but by 19 to 28 in copper, TiN and AuAl₂, and in an earlier test by 38 in VN."}, "notes": ["The spectrum is that of independent particles, without local fields or spin–orbit coupling. The free electrons' damping isn't calculated, but taken as 0.1 eV. The transitions between bands are smeared by 0.1 eV, and their lifetimes, which would smooth peaks and dips, are left out.", "A reflectance is a flat surface's at normal incidence, and the colour is that of its mirror reflection in daylight. They and ε are means over polarisations. The film is free-standing and has that mean ε, and the sunlight is AM1.5G. The sphere is far smaller than the wavelength, and a value for a range is a mean over photon energy.", "r²SCAN puts the filled d bands of Au too high, so any transitions from them begin too low, in a true metal by some tenths of an eV.", "The lowest plasmon is taken as the first energy at which ε₁ rises through zero with an ε₂ under 2, or under 5 if that zero is sharp. The strongest peak of energy loss can lie far higher. Over 8 eV ε₁ often grazes zero, so the plasmon can be many eV wide, and another zero could have counted. Its energy hasn't been tested against measurement."], "values": {"unscreened_plasma_energy_of_free_electrons_eV": 3.62, "least_unscreened_plasma_energy_over_polarisations_eV": 3.26, "polarisation_of_plasmon_and_onset": "along b", "lowest_plasmon_eV": 8.16, "interband_onset_eV": null, "reflectance_percent": {"450 nm": 57, "550 nm": 61, "633 nm": 65, "650 nm": 65}, "permittivity_at_633_nm": {"ε1": -9.5, "ε2": 14}, "interband_ε2": {"0.5 eV": 63, "0.75 eV": 52, "1 eV": 47, "1.25 eV": 29, "1.5 eV": 22, "2 eV": 14, "3 eV": 6.7, "5 eV": 4.1}, "plasmonic_quality_−ε1/ε2_at_633_nm": 0.67, "colour_CIELAB": {"L*": 83, "a*": 1, "b*": 4, "C*": 4}, "sunlight_absorbed_by_an_opaque_piece_percent": 34, "daylight_through_a_10_nm_film_percent": 33, "width_of_hyperbolic_range_eV": 0.0, "absorption_of_a_small_sphere_in_water_um2_per_um3": {"400 to 700 nm": 26, "700 to 1350 nm": 4.8}, "mean_interband_ε2_from_800_to_2500_nm": 42}, "structure": {"cell": {"a": 11.161, "b": 8.724, "c": 5.926}, "sites": [["Ba", "4c", 0, 0.1849, 0.25], ["Mg", "8e", 0.298, 0, 0], ["Au", "4c", 0, 0.5755, 0.25], ["Au", "8g", 0.188, 0.7851, 0.25]], "relaxed_in": "r²SCAN", "starting_structure": "a calculated one from the Alexandria database"}, "ground_state": {"method": "r²SCAN", "program": "dft", "energy_above_hull_meV_per_atom": 23, "magnetic_order": "none"}, "notes_on_the_results": {"notes": ["The free electrons' plasma energy is 3.62 eV (3.3 along a, 4.0 along b and 3.6 along c). The plasmon is given for light polarised along b, where the crystal conducts best. With the transitions between bands, the lowest plasmon lies at 8.16 eV, where that polarisation's ε₁ rises through zero and ε₂, with the free electrons' part, is 1.2. By axis, the lowest plasmons are: none under 8 eV along a, none under 8 eV along b and 7.37 eV (a zero at 0.77 eV is too damped) along c.", "For light polarised along b, the ε₂ of the transitions between bands is already over 1 at 0.3 eV, the lowest energy that is looked at, so no onset is given. A clear window, in which it stays under 1 just above the plasmon, is looked for only where the plasmon lies under 5 eV.", "At 633 nm, by axis, ε is −7.6 + 14i along a, −13 + 12i along b and −7.4 + 16i along c. Depending on the polarisation, it reflects 61% along a, 72% along b and 61% along c, a contrast of 11 points.", "The absorption of a small sphere of it in water has no strong, clear peak between 0.5 and 5 eV, but rises to 98 μm² per μm³ by 5 eV. The sphere's plasmon needs ε₁ near −3.5 and a small ε₂.", "From 7.38 eV to 7.53 eV, ε₁ is negative for one polarisation and positive for another, and that is the widest of several such stretches. But to count as hyperbolic it has to be larger in size than ε₂ in both, and no such range is 0.05 eV wide. Within that stretch it comes nearest at 7.44 eV, where ε is −0.43 + 2.0i along a, −0.70 + 2.0i along b and 0.04 + 1.8i along c."]}, "run_times": {"this_property": ["r²SCAN single point with independent-particle optics (12 atoms, 200 k-points, 100-point k-mesh for the optics, 180 bands, k·p interpolation between the k-points): 2.7 min on 4 vCPUs (AMD EPYC)."]}}